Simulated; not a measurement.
{"formula": "MgMoO4", "space_group": "C2/m", "property": "point defect", "of": {"defect": "interstitial Mo"}, "method": {"name": "HSE06 supercell at one k-point, with the atoms held where r²SCAN left them after a search in PBEsol, and corrected for its size", "program": "VASP 6.6.1, with our DFT code for the band gap and the permittivities, and pydefect 0.10.1 for the correction", "known_error": "This sort of defect wasn't checked systematically, but donors' levels deeper than 0.1 eV were 0.3 eV from measured ones on average, and anion vacancies' 0.5 eV."}, "notes": ["Charges from +6 to −2 were calculated, in a supercell of 96 atoms whose images lie 10.6 Å apart. There, at one mean-value k-point, away from Γ, VASP relaxed 26 defect structures with PBEsol, and then, with r²SCAN, the best at each charge that the defect held. A relaxation stops, often at its first step in the second functional, once it is predicted to gain under 4 meV more in the first or 8 meV in the second, and that gain is counted. One that runs out of steps may have up to 50 meV left. The size correction (after Kumagai and Oba) uses a static permittivity of 6.8 to 7.3 by axis.", "Each charge's spin was chosen in PBEsol, at a k-point that splits degenerate levels, so a higher one may be the true one. Only its likeliest places were calculated, so a lower one may have been missed. Only the nearest neighbours are listed, so longer bonds may be left out.", "The remaining notes are on the crystal's structure and ground state.", "In a wide-gap oxide of Ti, V, Nb, Ta, Mo or W, the gap in r²SCAN is typically 0 to 15% below the measured edge of absorption, by our tests."], "caution": "Some of these results are doubtful; see the notes after them.", "structure": {"cell": {"a": 10.289, "b": 9.276, "c": 7.042, "beta": 107.12}, "sites": [["Mg", "4g", 0, 0.1793, 0], ["Mg", "4i", 0.201, 0, 0.3579], ["Mo", "4h", 0, 0.2496, 0.5], ["Mo", "4i", 0.2697, 0, 0.905], ["O", "4i", 0.1407, 0, 0.0392], ["O", "4i", 0.1995, 0, 0.6453], ["O", "8j", 0.0417, 0.1527, 0.3037], ["O", "8j", 0.1343, 0.3441, 0.0282], ["O", "8j", 0.1419, 0.3555, 0.6084]], "relaxed_in": "r²SCAN", "starting_structure": "a measured one from the Crystallography Open Database"}, "values": {"host_band_gap_eV": 5.2, "stable_charges": [5, 4, 3, 2, 1, 0, -1], "transition_levels": [{"charges": "+5/+4", "above_valence_band_eV": 0.8, "below_conduction_band_eV": 4.39}, {"charges": "+4/+3", "above_valence_band_eV": 1.46, "below_conduction_band_eV": 3.73}, {"charges": "+3/+2", "above_valence_band_eV": 2.3, "below_conduction_band_eV": 2.9}, {"charges": "+2/+1", "above_valence_band_eV": 3.25, "below_conduction_band_eV": 1.94}, {"charges": "+1/0", "above_valence_band_eV": 3.91, "below_conduction_band_eV": 1.28}, {"charges": "0/-1", "above_valence_band_eV": 5.1, "below_conduction_band_eV": 0.09}]}, "ground_state": {"method": "r²SCAN", "program": "our DFT code", "energy_above_hull_meV_per_atom": 0, "magnetic_order": "none"}, "notes_on_the_results": {"notes": ["VASP then ran HSE06 on nine of the defect's structures and on the perfect cell, with the atoms held. Those are the states that were stable in r²SCAN or might become so, and the hybrid hasn't tested any other charge. The valence-band top is the perfect cell's highest level, moved by r²SCAN's step from its k-point to the true top, and the gap of 5.2 eV is HSE06's by our DFT code.", "As the Fermi level rises through the gap, the defect's charge goes from +5 to +4, then +3, then +2, then +1, then 0, then −1. (+5/+4) lies 0.80 eV above the valence-band top and 4.39 eV below the conduction-band bottom. (+4/+3) lies 1.46 eV above the valence-band top and 3.73 eV below the conduction-band bottom. (+3/+2) lies 2.30 eV above the valence-band top and 2.90 eV below the conduction-band bottom. (+2/+1) lies 3.25 eV above the valence-band top and 1.94 eV below the conduction-band bottom. (+1/0) lies 3.91 eV above the valence-band top and 1.28 eV below the conduction-band bottom. (0/−1) lies 5.10 eV above the valence-band top and 0.09 eV below the conduction-band bottom.", "Counting from the valence-band top, the study from r²SCAN's energies, in the same gap, has (+5/+4) at 0.72 eV; (+4/+3) at 1.48 eV; (+3/+2) at 2.16 eV; (+2/+1) at 3.18 eV; (+1/0) at 3.99 eV; (0/−1) at 4.93 eV.", "At a charge of +4, it has 5 O at 1.73 to 2.00 Å. At a charge of +3, with one unpaired electron and 77% of the atoms' spin on one Mo, it has 5 O at 1.87 to 2.08 Å. At a charge of +5, with one unpaired electron and 85% of the atoms' spin on one Mo, it has 5 O at 1.75 to 1.96 Å, and one O atom has moved 0.9 Å towards it. At a charge of +2, it has 5 O at 1.91 to 2.10 Å. At a charge of +1, with one unpaired electron and 66% of the atoms' spin on one Mo, it has 5 O at 1.93 to 2.12 Å.", "At a charge of +1, HSE06 leaves a force of 1.5 eV/Å, net of any in the perfect cell, on an atom, so that state might gain up to some tenths of an eV by relaxing.", "Where Mo has a partly filled d or f shell, its levels are less sure, since its structures and spins are r²SCAN's, and a hybrid too can misplace such a shell. At a charge of +5 the correction for the cell's size is 6.4 eV. It takes the charge as a point, and hasn't been tested here at so high a charge, so what rests on that state is less sure than usual.", "The level (0/−1) lies so near the conduction-band bottom that the charge −1 may not be stable. In the study in r²SCAN, the last hole at a charge of +5 is bound hardly more deeply, if at all, than one that traps itself in the perfect crystal, which gains 0.75 eV with its self-interaction avoided. So it may belong or pass to the host, and that charge may not be stable. In the study in r²SCAN, the last electron at a charge of −1 is bound hardly more deeply, if at all, than one that traps itself in the perfect crystal, which gains 0.89 eV with its self-interaction avoided. So it may belong or pass to the host, and that charge may not be stable. In such a compound of Mo, HSE06's gap may be too wide as well as too narrow, and the levels' depths err with it."]}, "run_times": {"this_property": ["Our DFT code, r²SCAN single point (24 atoms, 36 k-points): 21 s on 4 vCPUs (Intel Xeon Platinum 8259CL).", "Our DFT code, HSE06 single point with band energies (24 atoms, 18 k-points, bands at 5 k-points): 87 s on 16 vCPUs (AMD EPYC).", "Our DFT code, r²SCAN single point with band energies (24 atoms, 75 k-points, bands at 4 k-points): 7 s on 16 vCPUs (AMD EPYC).", "Our DFT code, r²SCAN DFPT Γ-point phonons, permittivity and Born charges with their ground state (24 atoms, 36 k-points, further k-points of its own for the field's response): 3.5 min on 4 vCPUs (Intel Xeon Platinum 8375C).", "pydefect, finite-size charge corrections, 39 runs: 2 to 5 s each on 4 vCPUs, summing to 1.7 min.", "Its runs, timed or not, include those on the perfect crystal, and the semilocal search for the defect's structures."]}}